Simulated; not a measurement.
{"title": "HCl breaking the Si–N back bond (to *N) of (*N)₂(*NH)SiCl, with H₂O as the proton's relay, on β-Si₃N₄(0001) with 6.0 Cl and 6.0 NH per nm²", "sort": "cleavage of a back bond", "process": "chemical etching, by neutral molecules or atoms in a vacuum, with no ions, light or solvent", "equation": "(*N)₂(*NH)SiCl + HCl(g) + H₂O(g) → (*N)(*NH)SiCl₂ + *NH + H₂O(g)", "notation": "A star marks an atom that is bound to the rest of the solid, a dot a dangling bond, and (g) one molecule or atom in the gas.", "surface": "β-Si₃N₄(0001) with 6.0 Cl and 6.0 NH per nm².", "molecules": ["HCl, hydrogen chloride", "H₂O, water"], "series": [{"series": "A molecule breaks one of a surface atom's bonds (the proton's relay: H₂O; the surface: β-Si₃N₄(0001) with 6.0 Cl and 6.0 NH per nm²; the site: 1; the bond: to *N (a back bond); the atom's end groups: Cl; the atom's bonds to the solid: 3)", "what_changes": "the etchant", "here": "HCl"}, {"series": "A molecule breaks one of a surface atom's bonds (the etchant: HCl; the surface: β-Si₃N₄(0001) with 6.0 Cl and 6.0 NH per nm²; the site: 1; the bond: to *N (a back bond); the atom's end groups: Cl; the atom's bonds to the solid: 3)", "what_changes": "the proton's relay", "here": "H₂O"}, {"series": "A molecule breaks one of a surface atom's bonds (the etchant: HCl; the proton's relay: H₂O; the surface: β-Si₃N₄(0001) with 6.0 Cl and 6.0 NH per nm²; the site: 1; the atom's end groups: Cl; the atom's bonds to the solid: 3; the kind of bond: one to the solid)", "what_changes": "the bond", "here": "to *N (a back bond)"}, {"series": "A molecule breaks one of a surface atom's bonds (the etchant: HCl; the proton's relay: H₂O; the atom's end groups: Cl; the atom's bonds to the solid: 3; the kind of bond: one to the solid)", "what_changes": "the surface and its site, and where an atom has unlike bonds the one that breaks", "here": "β-Si₃N₄(0001) with 6.0 Cl and 6.0 NH per nm²; site 1; (*N)₂(*NH)SiCl; bond to *N (a back bond)"}, {"series": "A molecule breaks one of a surface atom's bonds (the etchant: HCl; the proton's relay: H₂O; the surface: β-Si₃N₄(0001) with 6.0 Cl and 6.0 NH per nm²; the site: 1; the atom's end groups at first: Cl; the kind of bond: one to the solid; the earlier steps' gas: HCl)", "what_changes": "the number of earlier steps on that atom, and where an atom has unlike bonds the one that breaks", "here": "0, (*N)₂(*NH)SiCl, bond to *N (a back bond)"}, {"series": "A molecule breaks one of a surface atom's bonds (the etchant: HX; the proton's relay: H₂O; the surface: β-Si₃N₄(0001) with 6.0 X and 6.0 NH per nm²; the site: 1; the bond: to *N (a back bond); the atom's end groups: X; the atom's bonds to the solid: 3)", "what_changes": "the halogen X", "here": "Cl"}], "method": {"slab": "The slab was cut from the bulk crystal, with five atomic planes. Its lowest layers are held at the bulk's places, and their cut bonds are capped with H. Its top was annealed with the learned potential PET-MAD-S 1.6, and r²SCAN+rVV10 then chose among several forms. For this record DFT relaxed all but the 60 held atoms of the slab's 141 (Si₄₅N₆₀H₂₇Cl₉), in a periodic cell of 13.16 by 13.16 Å at 120° (1.50 nm²) that is 27.5 Å high. The cell's sides and the held atoms' places were set beforehand, with our DFT code, another plane-wave PAW code.", "dft": "Plane-wave PAW DFT in VASP 6.6.1, with a cutoff of 500 eV, the Γ point alone, Gaussian smearing of 0.01 eV and a dipole correction. Each gas is one molecule in a box, at the same cutoff. The PAW datasets are VASP's Cl_h, H_GW, N_GW_new, O_GW_new and Si, whose projectors are applied in real space on slabs. Structures were converged on r²SCAN+rVV10's own forces, to 0.03 eV/Å unless a doubt says otherwise, by our optimiser, in which a learned potential only chooses the next point. Each energy is then a single point from a fresh start, with its total moment held at a whole number. Where a closed shell on a slab had orbitals that polarise easily, or a narrow gap, a start with opposed moments was tried too, and a triplet if that won, if the gap was narrow or, in r²SCAN+rVV10, if one atom had filled and empty levels close together. A molecule with a small gap was tried at other total moments. Other methods began from r²SCAN+rVV10's moments, and on a slab kept an open shell's total. The lowest state is given, and that search can miss a lower one. The values in HSE06-D3(BJ), rev-vdW-DF2 and RPBE are such single points on r²SCAN+rVV10's structures, and not those methods' own minima or saddles. RPBE has no dispersion term, so can put a state that dispersion binds, as it does a large adsorbed molecule, far too high. Short launches in RPBE start each run, seed its spins, and print the charges of r²SCAN+rVV10's orbitals, which they then hold still. Their energies and forces, of which VASP can warn, aren't used. HSE06's exact exchange is on VASP's coarser grid (PRECFOCK = Fast), which by an estimate puts about 1% of such cases off by 0.02 to 0.05 eV, or over 10% of a small value.", "search": "Paths were searched with the potential PET-MAD (PET-MAD-S 1.6, learned from r²SCAN without spin), with D3(BJ) added. From 2 choices of reacting atoms it relaxed 166 poses with the bonds half made, tried to climb from 21 of them to saddles, and drove the bonds from 16 other starts, and found 15 paths, repeats included. 3 of the lowest paths were then tried in DFT. The record gives one that runs downhill from the gas if there is one, and otherwise the lowest, preferring those without side reactions. A lower path, or another reaction altogether, may exist. Any barrier between the gas and the path's start wasn't searched for in DFT. Beside those counts, a second search from 31 new starts, with another learned potential, offered DFT no further path. The lowest product was also sought by a second search, from new starts. Adsorbed forms were then sought again, by 234 relaxations on PET-MAD, this time also keeping those in which a proton passes to a base. DFT relaxed none of the new forms.", "clusters": "A value “on a cluster” is the slab's in HSE06-D3(BJ), plus the named method's less HSE06-D3(BJ)'s on H13Cl2N3OSi3, which is cut from each structure around the reacting atoms, with H on its 9 cut bonds. A gas is its own cluster. Those runs are PySCF's, all-electron and scalar-relativistic (X2C), with density fitting and no counterpoise correction. The functionals are in x2c-TZVPPall with added diffuse functions, and the VV10 and rVV10 terms are evaluated on densities that were converged without them. CCSD(T) is on restricted Hartree–Fock orbitals in x2c-TZVPPall, with a frozen core, and without the empty natural orbitals that MP2 and HSE06 hardly fill. MP2 adds those orbitals and the step to x2c-QZVPPall with diffuse functions, without extrapolating. Whatever the cluster leaves out, such as most of a molecule's binding by dispersion, stays the hybrid's. In six steps of deposition, ωB97M-V's values on a cluster lay a mean 0.07 eV (6%) from its values on the whole slab in our DFT code, mostly binding more, and 0.19 eV (25%) for one adsorption.", "zero_point_terms": "They are harmonic, from the vibrations of 13 atoms at and around the reacting bonds, with all the others held. DFT's are from central differences of 0.03 Å, which soften the turning of an X–H, so that a free H₂'s or HF's reads up to about 200i cm⁻¹. "}, "known_errors": ["Where 17 saddles from the same search were set against experiments, mostly for small molecules on silicon and metals, r²SCAN+rVV10's energy from the gas was off by 0.38 eV on average (70% of their mean size), and too low in 16. Against seven measured activation energies of eliminations from silanes, halodisilanes and germanes in the gas, r²SCAN+rVV10 with zero-point terms was off by 0.18 eV on average (8%), and missed our mark on the changes between like reactions (0.28 eV off, or about 100% of their mean size). On those molecules ωB97M-V (7%) and CCSD(T) (5%) met our marks. The highest step of one atom's removal didn't predict the measured activation energies of eight whole etches of Si and SiO₂, and missed our mark. Three of those, all by halogens or their atoms, had a stage for which no path to a stable product was found, and the other five were off by 0.8 eV on average (about 80%). These checks, and any counts of repeated searches, are from calculations in our DFT code, another code. The quickest 26 of 28 steps that were searched afresh in both codes had the same sort of outcome, though in one a search found only a part of the path. Their r²SCAN+rVV10 barriers and other energies differed by a mean 0.018 eV (under 2%), and by at most 0.05 eV but for two reaction energies (0.13 and 0.28 eV), whose searches probably found different products. The other 2 weren't compared.", "In a random 44 steps with a whole barrier, a harder search from another seed moved that by a mean 0.04 eV (3%), and lowered no highest saddle by over 0.05 eV, but in two it found only a barrier 0.3 or 0.5 eV (5 or 48%) higher. Of eight with a partial or stray path, it lowered one by 1.05 eV (75% of those barriers' mean). Of 11 with no barrier, it gave a saddle in one. ", "Energies are electronic ones, extrapolated to no smearing, with no zero-point, thermal or entropy terms and no spin–orbit coupling. They hold for this slab and coverage, and the slab's size wasn't varied for this case.", "A lower adsorbed form may still lie nearby. "], "doubts": ["Some of these results are doubtful; see the notes after them."], "reacting_bonds": {"mechanism_searched": "The reacting Si atom gains Cl, and the N atom from which it parts gains H. The proton goes by way of H₂O, which takes it and gives up one of its own.", "site_and_mechanism": "by a relay", "bonds_to_form": ["Si85–Cl142", "O144–H143", "N94–H145"], "bonds_to_break": ["Cl142–H143", "O144–H145", "Si85–N94"]}, "outcome": "No saddle was found. The atoms were dragged into the product's bonding, and fell out of it when they were let go. So as far as it was followed, the step needs only the rise to the products apart. The rest of the way to the gas wasn't calculated.", "values": [{"quantity": "rise with no saddle", "definition": "The energy of the products apart less that of the adsorbed complex. r²SCAN+rVV10 found no saddle on the way. The other methods didn't test for one.", "eV": null, "withheld_because": ["The surface after the step isn't the equation's product, since Si85–N94 formed again as it relaxed."]}, {"quantity": "adsorption energy", "definition": "The energy of the adsorbed complex less that of the reactants apart. It's negative where the gas binds, before it reacts. Only places near the reacting sites were searched.", "eV": {"r²SCAN+rVV10": -0.61, "CCSD(T) on a cluster": -0.47, "HSE06-D3(BJ)": -0.59, "rev-vdW-DF2": -0.57, "RPBE": -0.12, "ωB97M-V on a cluster": -0.51}, "agreement": "The slab's 3 methods with dispersion agree on the sign, and span 0.04 eV, or 7% of r²SCAN+rVV10's value. RPBE, without dispersion, has the same sign as r²SCAN+rVV10.", "zero_point_term_to_add_eV": {"r²SCAN+rVV10": 0.12}}, {"quantity": "reaction energy", "definition": "The energy of the products apart less that of the reactants apart. It's negative where the step releases energy. The surface after was relaxed from this path's end, and may not be in its lowest form.", "eV": null, "withheld_because": ["The surface after the step isn't the equation's product, since Si85–N94 formed again as it relaxed."]}, {"quantity": "reaction energy to the lowest product found", "definition": "The same equation's energy, to the lowest product of a separate search over sites and conformers, which a learned potential proposed and DFT relaxed. No path to that product was calculated. This case's series take this value. Its route or site: by a relay. In it N79 is bonded to H145, Si43 and Si67; Si85 is bonded to N99, N94, Cl133 and Cl142; Cl142 is bonded to Si85; H145 is bonded to N79.", "eV": {"r²SCAN+rVV10": 0.95, "HSE06-D3(BJ)": 1.02, "rev-vdW-DF2": 0.93, "RPBE": 1.39}, "agreement": "The slab's 3 methods with dispersion agree on the sign, and span 0.09 eV, or 9% of r²SCAN+rVV10's value. RPBE, without dispersion, has the same sign as r²SCAN+rVV10."}], "states": {"about": "All of these are r²SCAN+rVV10's, unless a key names another method. An atom's number is its place in the cell, and a bonded neighbour is any atom within about 1.3 times the sum of the covalent radii, which at a saddle can be a mere contact. Energies count from the surface before the step, with any arriving gas far away. Stiff vibrations are the harmonic ones above 1300 cm⁻¹, of the atoms around the reacting bonds alone. A slab's gap and edges are those of the whole thin slab at its k-points, surface states and underside included, so they aren't the material's own. Where a molecule has no bound empty level, its LUMO is a state of its box. The dipole is the whole cell's, and is positive where its positive end is on top. Bader's charges are from VASP's smooth valence density, in basins that critic2 found, and in tests lay up to 0.23 e from those of our DFT code (about 6% of Si's, and 10% of H's). ", "in_order": [{"state": "the surface before the step", "is": "a minimum", "lengths_Å": {"Si85–N94": 1.71}, "stiff_vibrations_per_cm": [3522], "bonded_neighbours_Å": {"Si85": "N99 1.69, N94 1.71, N79 1.73, Cl133 2.07", "N94": "Si88 1.71, Si91 1.71, Si85 1.71"}, "bader_charges_e": {"Si85": 3.06, "N94": -2.31}, "gap_eV": {"r²SCAN+rVV10": 4.57, "HSE06-D3(BJ)": 4.97}, "band_edges_from_the_vacuum_eV": {"r²SCAN+rVV10": {"highest_filled": -6.42, "lowest_empty": -1.85}, "HSE06-D3(BJ)": {"highest_filled": -7.07, "lowest_empty": -2.1}}, "dipole_e_Å": -1.08}, {"state": "the first arriving gas", "is": "a molecule of HCl", "lengths_Å": {"Cl142–H143": 1.28}, "stiff_vibrations_per_cm": [2979], "bonded_neighbours_Å": {"Cl142": "H143 1.28", "H143": "Cl142 1.28"}, "bader_charges_e": {"Cl142": -0.3, "H143": 0.3}, "homo_lumo_gap_eV": {"r²SCAN+rVV10": 7.79, "HSE06-D3(BJ)": 8.3}}, {"state": "the second arriving gas", "is": "a molecule of H₂O", "lengths_Å": {"O144–H145": 0.96}, "stiff_vibrations_per_cm": [1629, 3778, 3882], "bonded_neighbours_Å": {"O144": "H145 0.96, H146 0.96", "H145": "O144 0.96"}, "bader_charges_e": {"O144": -1.25, "H145": 0.62}, "homo_lumo_gap_eV": {"r²SCAN+rVV10": 7.19, "HSE06-D3(BJ)": 7.95}}, {"state": "the adsorbed complex", "is": "a minimum off the path, the lowest that was found with the gas whole, which may lie at another site", "energy_eV": -0.61, "lengths_Å": {"O144–H143": 1.68, "Cl142–H143": 1.33, "O144–H145": 0.96, "H146–Cl133": 2.41, "Cl142–Cl135": 3.55}, "stiff_vibrations_per_cm": [1626, 2316, 3508, 3691, 3819], "bonded_neighbours_Å": {"Cl133": "Si85 2.08", "Cl135": "Si87 2.06", "Cl142": "H143 1.33", "H143": "Cl142 1.33", "O144": "H145 0.96, H146 0.97", "H145": "O144 0.96", "H146": "O144 0.97"}, "bader_charges_e": {"Cl133": -0.76, "Cl135": -0.76, "Cl142": -0.47, "H143": 0.42, "O144": -1.25, "H145": 0.65, "H146": 0.64, "sum over the atoms from the gas": -0.01}, "gap_eV": {"r²SCAN+rVV10": 4.59, "HSE06-D3(BJ)": 4.98}, "dipole_e_Å": -1.28}, {"state": "the path's start", "is": "a minimum", "energy_eV": 1.72, "lengths_Å": {"Si85–Cl142": 2.16, "O144–H143": 0.96, "N94–H145": 1.03, "Cl142–H143": 3.65, "O144–H145": 3.21, "Si85–N94": 1.99}}, {"state": "the path's end", "is": "no minimum, but the point to which the atoms were dragged", "energy_eV": 1.94, "lengths_Å": {"Si85–Cl142": 2.08, "O144–H143": 0.96, "N94–H145": 1.02, "Cl142–H143": 3.73, "O144–H145": 3.34, "Si85–N94": 2.51}}, {"state": "the surface after the step", "is": "a minimum", "lengths_Å": {"Si85–Cl142": 2.13, "N94–H145": 1.03, "Si85–N94": 2.0}, "stiff_vibrations_per_cm": [3315, 3450], "bonded_neighbours_Å": {"Si85": "N99 1.75, N79 1.75, N94 2.00, Cl142 2.13, Cl133 2.26", "N94": "H145 1.03, Si91 1.81, Si88 1.81, Si85 2.00", "Cl142": "Si85 2.13", "H145": "N94 1.03"}, "bader_charges_e": {"Si85": 2.97, "N94": -2.03, "Cl142": -0.76, "H145": 0.49}, "gap_eV": {"r²SCAN+rVV10": 4.48, "HSE06-D3(BJ)": 4.88}, "band_edges_from_the_vacuum_eV": {"r²SCAN+rVV10": {"highest_filled": -6.44, "lowest_empty": -1.96}, "HSE06-D3(BJ)": {"highest_filled": -7.08, "lowest_empty": -2.2}}, "dipole_e_Å": -1.17}, {"state": "the leaving gas", "is": "a molecule of H₂O", "lengths_Å": {"O144–H143": 0.96}, "stiff_vibrations_per_cm": [1633, 3780, 3883], "bonded_neighbours_Å": {"H143": "O144 0.96", "O144": "H143 0.96, H146 0.96"}, "bader_charges_e": {"H143": 0.62, "O144": -1.24}, "homo_lumo_gap_eV": {"r²SCAN+rVV10": 7.19, "HSE06-D3(BJ)": 7.95}}]}, "structures": {"about": "Positions in Å of the reacting groups and the atoms that hold them, with the vacuum along +z. The minima and saddles are r²SCAN+rVV10's. The slab is periodic in its plane, so two bonded atoms may be printed a cell apart.", "the path's start": "N79 1.92 1.33 11.63; Si85 1.37 1.92 13.19; Si88 3.95 4.02 12.98; Si91 1.08 5.15 12.98; N94 2.18 3.74 13.30; N99 -0.14 2.73 12.90; Cl133 2.82 1.50 14.87; Cl142 0.30 0.33 14.16; H143 0.86 2.69 16.89; O144 0.05 2.58 16.39; H145 2.19 3.78 14.33; H146 0.06 1.66 16.10", "the surface after the step": "N79 1.92 1.33 11.63; Si85 1.38 1.91 13.20; Si88 3.96 4.02 12.97; Si91 1.08 5.13 12.97; N94 2.19 3.74 13.29; N99 -0.14 2.73 12.89; Cl133 2.84 1.53 14.88; Cl142 0.31 0.38 14.23; H145 2.22 3.78 14.31"}, "notes_on_the_results": {"doubts": ["The crystal's own narrow channels run straight through the slab, to its held back. Its lowest empty level lies at its back.", "The path's start is a minimum at +1.72 eV in r²SCAN+rVV10, in which Cl142–H143 and O144–H145 parted already. No saddle was located for that, and the path covers only the way on from there.", "One of the potential's lowest adsorbed complexes reacted as DFT relaxed it, by this step or another, so there may be a way with no barrier."]}, "run_times": ["search for the lowest product with the learned potential PET-MAD and D3(BJ), 2 runs (143 to 146 atoms): 491 to 882 s each on 16 vCPUs (AMD EPYC, Intel Xeon).", "search for the step's paths with the learned potential PET-MAD and D3(BJ) (146 atoms): 7,612 s on 16 vCPUs (AMD EPYC).", "starts for a second search with the learned potential PET-MAD and D3(BJ) (146 atoms): 618 s on 8 vCPUs (AMD EPYC).", "searches for saddles and their ends with a learned potential, and not DFT (146 atoms): 132 s on one shared H100.", "first guesses at the step's saddles with the learned potential PET-MAD and D3(BJ) (143 atoms): 329 s on 16 vCPUs (AMD EPYC).", "relaxations with a learned potential, and not DFT (143 atoms): 51 s on one shared H100.", "checks of the proposed structures with the learned potential PET-MAD and D3(BJ) (143 atoms): 24 s on 8 vCPUs (AMD EPYC).", "search for adsorbed complexes with the learned potential PET-MAD and D3(BJ), 2 runs (146 atoms): 694 to 1,217 s each on 16 vCPUs (AMD EPYC).", "single points of a molecule or a capped cluster in HSE06-D3(BJ), ωB97M-V, r²SCAN+rVV10, in a triple-zeta basis, in PySCF, 6 runs (2 to 22 atoms): 6 to 194 s each on 8 vCPUs (AMD EPYC).", "CCSD(T) of a molecule or a capped cluster in a triple-zeta basis, with MP2 in a quadruple-zeta one, in PySCF, 3 runs (17 to 22 atoms): 262 to 1,405 s each on 16 vCPUs (AMD EPYC, Intel Xeon).", "CCSD(T) of a molecule or a capped cluster in a triple-zeta basis, with MP2 in a quadruple-zeta one, in PySCF, 3 runs (2 to 3 atoms): 6 to 8 s each on 8 vCPUs (AMD EPYC)."]}